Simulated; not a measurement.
{"formula": "TiAl5", "space_group": "Cmmm", "property": "plasma frequency and Fermi velocity", "method": {"name": "r²SCAN", "program": "The DFT code and BoltzTraP2 26.3.1", "known_error": "In our tests on 28 metals, its plasma frequencies missed the measured ones by 13% in the median and were mostly too high, most of all in the magnets Fe and FeSn, at 1.7 and 2.6 times the measured."}, "notes": ["BoltzTraP2 interpolated the bands from 6766 irreducible k-points. The sums over the Fermi surface are at 300 K, without spin–orbit coupling. The plasma frequency is Drude's, unscreened. All electrons are taken to have one mean free path λ, which isn't calculated. Correlations that make electrons heavier are left out."], "structure": {"cell": {"a": 3.926, "b": 12.458, "c": 3.871}, "sites": [["Ti", "2a", 0, 0, 0], ["Al", "2c", 0.5, 0, 0.5], ["Al", "4i", 0, 0.3382, 0], ["Al", "4j", 0, 0.1675, 0.5]], "relaxed_in": "r²SCAN", "starting_structure": "a calculated one from the Alexandria database"}, "values": {"plasma_frequency_eV": 5.01, "rms_fermi_velocity_1e5_m_per_s": 4.85, "resistivity_times_mean_free_path_1e-16_ohm_m2": 10.4, "lowest_plasma_frequency_eV": 4.23, "highest_plasma_frequency_eV": 5.76, "resistivity_times_mean_free_path_along_best_axis_1e-16_ohm_m2": 8.22, "resistivity_times_mean_free_path_along_worst_axis_1e-16_ohm_m2": 14.0}, "ground_state": {"method": "r²SCAN", "program": "dft", "energy_above_hull_meV_per_atom": 79, "magnetic_order": "none"}, "notes_on_the_results": {"notes": ["The plasma frequency is 5.76 eV along a, 4.93 along b and 4.23 along c, with a root mean square of 5.01. On their own k-mesh, these sums have 0.64 states per eV and atom at the Fermi level.", "The resistivity times λ is 8.22 × 10⁻¹⁶ Ω m² along a, 10.6 along b and 14.0 along c, with a harmonic mean of 10.4."]}, "run_times": {"this_property": ["r²SCAN single point with band energies, 5 runs (6 atoms, 480 k-points): from 8 s to 17 s (both of those: bands at 320 k-points) on 4 vCPUs, summing to 57 s.", "r²SCAN single point with band energies, 6 runs (6 atoms, 480 k-points): from 5 s (bands at 369 k-points) to 13 s (bands at 2,448 k-points) on 16 vCPUs (AMD EPYC), summing to 57 s.", "BoltzTraP2, band interpolation and Boltzmann transport, 4 runs (6 atoms, 5 bands): from 8 s (149 irreducible k-points) to 51 s (2,448 irreducible k-points) on 4 vCPUs (AMD EPYC), summing to 83 s.", "BoltzTraP2, band interpolation and Boltzmann transport (6 atoms, 5 bands, 6,766 irreducible k-points): 2.5 min on 32 vCPUs (AMD EPYC).", "Together these used 1.7 vCPU-hours."]}}